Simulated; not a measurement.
{"material": "Imma BaAg₂(011) on Pm-3m ScPd₃(111)", "family": "joints between two conductors", "design": {"substrate": "ScPd3", "film": "BaAg2", "fit": 1}, "method": "One abrupt interface between two stoichiometric slabs in vacuum, at 0 K, with the film strained to the substrate. Indices are on the axes of each space group's standard setting. Each crystal was relaxed beforehand in r²SCAN+rVV10 in VASP. The learned potential PET-MAD ranked its faces and endings, and with D3 chose the arrangement, and but for magnetic metals and some other magnets set the film's thinning and inner displacements and each slab's far face, which DFT holds as they are. r²SCAN+rVV10 in our DFT code (PAW, 480 eV, dipole correction) relaxed up to 6 Å on each side of the interface, and the same atoms of each slab alone, for up to three pairs of endings. The values are those of the pair with the highest work of separation less the cost of its two cuts, which is the potential's less what the bare slabs gain in DFT.", "check_against_measurements": {"summary": "The works were compared with published values for 30 pairs. The 6 pairs of solid elements, whose values rest on estimated surface energies, were 0.27 J/m² off (root mean square), but the 24 of a metal on a carbide, nitride or boride, mostly measured as liquid drops and then raised by 28% (the median by which the solid metals' calculated surface energies exceed their liquids' measured surface tensions), were 1.3 J/m² too high on average, and their differences hardly beat predicting none (1.15 against 1.26 J/m²). The work functions of 41 faces, nearly all of elements, were 0.31 eV off, and 0.11 eV too low on average. Works between other compounds, and the distance, are unchecked. About a fifth of the library was added after this comparison: most of its magnets, ordered alloys and semimetals, every crystal of over 24 atoms, and those with Pr, Nd or a noble gas.", "properties": {"work of separation": {"bar": "missed, with an error in a change of 1.18 J/m², against a bar of 0.45 and 1.44 for predicting no change", "least_change_taken_as_resolved": "1.45 J/m²"}, "contact potential": {"bar": "missed, with an error in a change of 0.41 eV, against a bar of 0.30 and 0.82 for predicting no change", "least_change_taken_as_resolved": "0.45 eV"}}}, "warnings": ["Nothing tests how far the two crystals would react in time, or whether this interface could be grown. Other faces, endings or oxygen contents can give very different values."], "caution": "Some of these results are doubtful; see the notes after them.", "substrate": {"formula": "ScPd3", "space_group": "Pm-3m", "lattice_lengths_A": [3.966, 3.966, 3.966], "face": "(111)", "cells_in_the_ending": 1, "outer_planes_before_relaxing": "ScPd₃, ScPd₃ at 2.3 Å", "on_the_relaxed_bare_face": "each element's outermost atom lies at a depth of 0.0 Å for Pd and 0.1 Å for Sc", "bare_work_function_eV": 4.51}, "film": {"formula": "BaAg2", "space_group": "Imma", "lattice_lengths_A": [4.95, 7.989, 8.359], "face": "(011)", "cells_in_the_ending": 1, "outer_planes_before_relaxing": "BaAg, Ag at 1.1 Å, Ag at 2.3 Å", "on_the_relaxed_bare_face": "each element's outermost atom lies at a depth of 0.0 Å for Ba and 0.4 Å for Ag", "note": "The lattice lengths are the unstrained crystal's, and the bare levels the strained film's.", "bare_work_function_eV": 2.34}, "fit": "4 cells of BaAg₂(011) on 4 of ScPd₃(111), with [100] along [1-21], in 109.0 Å² and 144 atoms; the film is strained by −1.9% and −3.0% in the plane and +2.6% along its normal", "values": {"work_of_separation_J_per_m2": 2.0, "shortest_distance_across_A": 2.65, "contact_potential_eV": -2.17}, "standard_errors": {}, "definitions": {"work_of_separation_J_per_m2": "The energy to part the interface into two relaxed slabs, with the film still strained.", "shortest_distance_across_A": "The shortest distance between an atom of the substrate and one of the film.", "contact_potential_eV": "The film's work function less the substrate's, on the bare faces that join."}, "search": ["the learned potential PET-MAD, with D3's dispersion, relaxed 32 placings, and has a work of separation of 1.99 J/m² for this one", "ScPd₃ ends, before relaxing and in one cell of its face, in ScPd₃, ScPd₃ at 2.3 Å", "BaAg₂ ends, before relaxing and in one cell of its face, in BaAg, Ag at 1.1 Å, Ag at 2.3 Å"], "other_endings": [], "bonding": "shortest distance across 2.65 Å (Ag–Pd, the film's atom first); contacts within 1.17 times their covalent radii and 0.7 Å of both atoms' shortest: Ag–Pd 16.5 per nm² at 2.65–3.27 Å, Ag–Sc 5.5 per nm² at 2.83–3.33 Å, Ba–Pd 8.3 per nm² at 3.01–3.52 Å, Ba–Sc 1.8 per nm² at 3.46–3.47 Å", "structure": {"cell_A": [[0.0, 9.714, 0.0], [-11.217, 0.0, 0.0], [0.0, 0.0, 38.4]], "symbols": "Sc Pd Pd Pd Sc Pd Pd Pd Sc Pd Pd Pd Sc Pd Pd Pd Sc Pd Pd Pd Sc Pd Pd Pd Sc Pd Pd Pd Sc Pd Pd Pd Sc Pd Pd Pd Sc Pd Pd Pd Sc Pd Pd Pd Sc Pd Pd Pd Sc Pd Pd Pd Sc Pd Pd Pd Sc Pd Pd Pd Sc Pd Pd Pd Sc Pd Pd Pd Sc Pd Pd Pd Sc Pd Pd Pd Sc Pd Pd Pd Sc Pd Pd Pd Sc Pd Pd Pd Sc Pd Pd Pd Sc Pd Pd Pd Ba Ag Ag Ag Ag Ba Ba Ag Ag Ag Ag Ba Ba Ag Ag Ag Ag Ba Ba Ag Ag Ag Ag Ba Ba Ag Ag Ag Ag Ba Ba Ag Ag Ag Ag Ba Ba Ag Ag Ag Ag Ba Ba Ag Ag Ag Ag Ba", "substrate_atoms": 96, "positions_from_the_learned_potential_A": [[-2.81, 1.62, 7.56], [-7.0, 4.04, 7.48], [-5.61, 1.64, 7.48], [-4.23, 4.04, 7.48], [-5.61, 3.24, 9.71], [-1.4, 0.81, 9.74], [-2.81, 3.24, 9.74], [-4.21, 0.81, 9.74], [-0.0, 0.0, 12.02], [-4.21, 2.43, 12.02], [-2.8, 0.0, 12.02], [-7.01, 2.43, 12.02], [-2.8, 1.62, 14.31], [-7.01, 4.05, 14.31], [-5.61, 1.62, 14.31], [-4.21, 4.05, 14.31], [-5.61, 3.22, 16.63], [-1.41, 0.81, 16.57], [-2.81, 3.22, 16.58], [-4.2, 0.81, 16.58], [-5.57, 9.64, 18.68], [-4.21, 2.35, 18.97], [-5.6, 4.79, 18.91], [-1.42, 2.41, 18.88], [-5.61, 6.48, 7.56], [-9.8, 8.9, 7.48], [-8.42, 6.5, 7.48], [-7.03, 8.9, 7.48], [-8.42, 8.1, 9.71], [-4.21, 5.67, 9.74], [-5.61, 8.1, 9.74], [-7.01, 5.67, 9.74], [-2.8, 4.86, 12.02], [-7.01, 7.29, 12.02], [-5.61, 4.86, 12.02], [-9.81, 7.29, 12.02], [-5.61, 6.48, 14.31], [-9.81, 8.9, 14.31], [-8.41, 6.48, 14.31], [-7.01, 8.9, 14.31], [-8.42, 8.11, 16.62], [-4.21, 5.66, 16.59], [-5.6, 8.07, 16.58], [-6.99, 5.66, 16.59], [-8.44, 4.91, 18.72], [-7.02, 7.29, 18.88], [-8.4, 0.09, 18.88], [-4.22, 7.24, 18.92], [-8.42, 1.62, 7.56], [-1.39, 4.04, 7.48], [-0.0, 1.64, 7.48], [-9.84, 4.04, 7.48], [-0.01, 3.24, 9.71], [-7.01, 0.81, 9.74], [-8.42, 3.24, 9.74], [-9.82, 0.81, 9.74], [-5.61, 0.0, 12.02], [-9.81, 2.43, 12.02], [-8.41, 9.71, 12.02], [-1.4, 2.43, 12.02], [-8.41, 1.62, 14.31], [-1.4, 4.05, 14.31], [-0.0, 1.62, 14.31], [-9.81, 4.05, 14.31], [-11.21, 3.25, 16.63], [-7.01, 0.82, 16.58], [-8.42, 3.25, 16.58], [-9.81, 0.84, 16.57], [-11.18, 0.09, 18.68], [-9.8, 2.48, 18.94], [-0.0, 4.94, 18.92], [-7.0, 2.44, 18.9], [-0.0, 6.48, 7.56], [-4.19, 8.9, 7.48], [-2.81, 6.5, 7.48], [-1.43, 8.9, 7.48], [-2.81, 8.1, 9.71], [-9.81, 5.67, 9.74], [-0.0, 8.1, 9.74], [-1.41, 5.67, 9.74], [-8.41, 4.86, 12.02], [-1.4, 7.29, 12.02], [0.0, 4.86, 12.02], [-4.21, 7.29, 12.02], [0.0, 6.48, 14.31], [-4.21, 8.9, 14.31], [-2.8, 6.48, 14.31], [-1.4, 8.9, 14.31], [-2.8, 8.07, 16.61], [-9.82, 5.69, 16.59], [-11.21, 8.1, 16.61], [-1.39, 5.66, 16.59], [-2.82, 4.78, 18.71], [-1.41, 7.29, 18.9], [-2.79, 9.66, 18.87], [-9.85, 7.35, 18.98], [-3.38, 8.49, 30.92], [-6.76, 8.49, 30.45], [-5.67, 6.07, 29.78], [-3.19, 6.07, 28.46], [-2.14, 8.5, 27.45], [-5.49, 8.5, 27.34], [-2.94, 6.06, 24.65], [-6.23, 6.1, 25.06], [-5.2, 8.51, 23.82], [-3.92, 8.65, 21.32], [-2.74, 6.19, 21.15], [-6.08, 6.09, 21.61], [-8.99, 1.21, 30.92], [-1.15, 1.21, 30.45], [-0.06, 8.49, 29.78], [-8.79, 8.5, 28.46], [-7.75, 1.21, 27.45], [-11.1, 1.21, 27.34], [-8.54, 8.49, 24.63], [-0.62, 8.5, 25.08], [-10.82, 1.2, 23.84], [-9.56, 1.06, 21.35], [-8.27, 8.39, 21.13], [-0.55, 8.37, 21.73], [-3.38, 3.64, 30.92], [-6.76, 3.64, 30.45], [-5.67, 1.21, 29.78], [-3.19, 1.21, 28.46], [-2.14, 3.64, 27.45], [-5.49, 3.64, 27.34], [-2.94, 1.2, 24.62], [-6.22, 1.21, 25.08], [-5.22, 3.67, 23.9], [-3.9, 3.73, 21.4], [-2.64, 1.33, 21.17], [-6.17, 1.32, 21.75], [-8.99, 6.07, 30.92], [-1.15, 6.06, 30.45], [-0.06, 3.64, 29.78], [-8.79, 3.64, 28.46], [-7.75, 6.07, 27.45], [-11.1, 6.07, 27.34], [-8.54, 3.66, 24.66], [-0.62, 3.61, 25.07], [-10.83, 6.05, 23.92], [-9.47, 5.98, 21.45], [-8.34, 3.52, 21.16], [-0.47, 3.64, 21.64]], "relaxed_positions_A": [[-2.81, 1.62, 7.56], [-7.0, 4.04, 7.48], [-5.61, 1.64, 7.48], [-4.23, 4.04, 7.48], [-5.61, 3.24, 9.71], [-1.4, 0.81, 9.74], [-2.81, 3.24, 9.74], [-4.21, 0.81, 9.74], [0.0, 0.0, 12.02], [-4.21, 2.43, 12.02], [-2.8, 0.0, 12.02], [-7.01, 2.43, 12.02], [-2.8, 1.62, 14.31], [-7.01, 4.05, 14.31], [-5.61, 1.62, 14.31], [-4.21, 4.05, 14.31], [-5.61, 3.22, 16.61], [-1.41, 0.8, 16.58], [-2.81, 3.22, 16.58], [-4.2, 0.81, 16.59], [-5.58, 9.66, 18.64], [-4.22, 2.37, 18.98], [-5.6, 4.79, 18.92], [-1.43, 2.41, 18.89], [-5.61, 6.48, 7.56], [-9.8, 8.9, 7.48], [-8.42, 6.5, 7.48], [-7.03, 8.9, 7.48], [-8.42, 8.1, 9.71], [-4.21, 5.67, 9.74], [-5.61, 8.1, 9.74], [-7.01, 5.67, 9.74], [-2.8, 4.86, 12.02], [-7.01, 7.29, 12.02], [-5.61, 4.86, 12.02], [-9.81, 7.29, 12.02], [-5.61, 6.48, 14.31], [-9.81, 8.9, 14.31], [-8.41, 6.48, 14.31], [-7.01, 8.9, 14.31], [-8.43, 8.1, 16.6], [-4.22, 5.66, 16.6], [-5.6, 8.06, 16.59], [-7.0, 5.66, 16.6], [-8.44, 4.91, 18.69], [-7.03, 7.3, 18.88], [-8.4, 0.06, 18.89], [-4.23, 7.24, 18.94], [-8.42, 1.62, 7.56], [-1.39, 4.04, 7.48], [-0.0, 1.64, 7.48], [-9.84, 4.04, 7.48], [-0.01, 3.24, 9.71], [-7.01, 0.81, 9.74], [-8.42, 3.24, 9.74], [-9.82, 0.81, 9.74], [-5.61, 0.0, 12.02], [-9.81, 2.43, 12.02], [-8.41, 9.71, 12.02], [-1.4, 2.43, 12.02], [-8.41, 1.62, 14.31], [-1.4, 4.05, 14.31], [0.0, 1.62, 14.31], [-9.81, 4.05, 14.31], [-11.22, 3.25, 16.6], [-7.01, 0.81, 16.59], [-8.42, 3.24, 16.6], [-9.8, 0.83, 16.59], [-11.2, 0.08, 18.65], [-9.81, 2.46, 18.95], [-0.0, 4.93, 18.93], [-7.0, 2.42, 18.92], [-0.0, 6.48, 7.56], [-4.19, 8.9, 7.48], [-2.81, 6.5, 7.48], [-1.43, 8.9, 7.48], [-2.81, 8.1, 9.71], [-9.81, 5.67, 9.74], [-0.0, 8.1, 9.74], [-1.41, 5.67, 9.74], [-8.41, 4.86, 12.02], [-1.4, 7.29, 12.02], [0.0, 4.86, 12.02], [-4.21, 7.29, 12.02], [0.0, 6.48, 14.31], [-4.21, 8.9, 14.31], [-2.8, 6.48, 14.31], [-1.4, 8.9, 14.31], [-2.8, 8.08, 16.59], [-9.82, 5.69, 16.6], [-11.21, 8.09, 16.62], [-1.4, 5.66, 16.59], [-2.82, 4.79, 18.68], [-1.42, 7.29, 18.92], [-2.8, 9.67, 18.88], [-9.84, 7.34, 18.99], [-3.37, 8.49, 30.96], [-6.74, 8.48, 30.49], [-5.65, 6.06, 29.82], [-3.17, 6.06, 28.5], [-2.13, 8.49, 27.49], [-5.47, 8.49, 27.38], [-2.94, 6.05, 24.72], [-6.24, 6.09, 25.09], [-5.19, 8.5, 23.86], [-3.89, 8.65, 21.33], [-2.72, 6.18, 21.16], [-6.04, 6.11, 21.59], [-8.97, 1.2, 30.96], [-1.13, 1.2, 30.49], [-0.04, 8.49, 29.82], [-8.78, 8.49, 28.5], [-7.74, 1.21, 27.49], [-11.08, 1.2, 27.38], [-8.54, 8.48, 24.65], [-0.62, 8.49, 25.12], [-10.81, 1.19, 23.89], [-9.53, 1.06, 21.36], [-8.28, 8.38, 21.14], [-0.52, 8.37, 21.77], [-3.37, 3.63, 30.96], [-6.74, 3.63, 30.49], [-5.65, 1.2, 29.82], [-3.17, 1.21, 28.5], [-2.13, 3.64, 27.49], [-5.47, 3.63, 27.38], [-2.93, 1.21, 24.65], [-6.23, 1.21, 25.12], [-5.22, 3.67, 23.92], [-3.89, 3.73, 21.4], [-2.64, 1.33, 21.16], [-6.14, 1.29, 21.78], [-8.97, 6.06, 30.96], [-1.13, 6.06, 30.49], [-0.04, 3.63, 29.82], [-8.78, 3.64, 28.5], [-7.74, 6.06, 27.49], [-11.08, 6.06, 27.38], [-8.55, 3.66, 24.69], [-0.62, 3.61, 25.1], [-10.84, 6.03, 23.95], [-9.43, 5.97, 21.47], [-8.31, 3.52, 21.16], [-0.44, 3.62, 21.65]], "largest_force_eV_per_A": 0.015}, "notes_on_the_results": {"warnings": ["The joined cell has rearranged, moving an atom of Ag in BaAg₂ by 1.7 Å, and another search could end elsewhere."]}, "run_times": ["structure search with the learned potential PET-MAD and D3 (144 atoms): 342 s on 16 vCPUs (AMD EPYC).", "r²SCAN+rVV10 relaxation of a slab in our DFT code, 2 runs (96 to 144 atoms): 81 to 363 s each on 16 vCPUs (AMD EPYC).", "r²SCAN+rVV10 single point of a slab in our DFT code (144 atoms): 321 s on 60 vCPUs (AMD EPYC).", "r²SCAN+rVV10 single point of a slab in our DFT code (96 atoms): 151 s on 16 vCPUs (AMD EPYC).", "r²SCAN+rVV10 relaxation of a slab in our DFT code (48 atoms): 183 s on 16 vCPUs (AMD EPYC).", "r²SCAN+rVV10 single point of a slab in our DFT code (48 atoms): 360 s on 16 vCPUs (Intel Xeon)."]}